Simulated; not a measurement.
{"step": "CH3N(CH)CH2CH(CH3)O* + O* → CH3N(C)CH2CH(CH3)O* + OH*", "face": "Ni(111)", "about": "Part of a network of reactions for the thermal atomic layer deposition of Ni on itself. The slab was cut from the crystal at rev-vdW-DF2's lattice (a = 3.497 Å), and is 6.1 Å thick, with its lowest 50% of atoms held. It's a magnet in rev-vdW-DF2, with up to 0.7 μB on an atom, and the learned potentials that proposed its structures take no spin. In rev-vdW-DF2's tests of this slab with Cl, CO and an adatom, a finer k-mesh than the energies' moved an energy of adsorption by up to 0.01 eV (0.8%), a wider cell (where the site was the same) by 0.007 eV (0.4%), and more held layers by 0.01 eV (0.6%), where the percentages are of those energies' mean size. r²SCAN+rVV10 makes the clean slab a stronger magnet than rev-vdW-DF2 does (0.81 μB an atom against 0.65), and can stand apart on it: counted from CH₄ and H₂, it puts a C atom 0.48 eV higher, against at most 0.13 on the pure metals without spin.", "method": "Plane-wave PAW DFT in our DFT code. rev-vdW-DF2 made the structures and vibrations, from starts that learned potentials proposed, and r²SCAN+rVV10, optB88-vdW and RPBE are single points on those structures. optB88-vdW is close kin to rev-vdW-DF2, so their agreement shows little, and RPBE has no dispersion, so it binds large fragments too weakly. A star marks what is adsorbed. Each fragment is alone in its cell on a clean face, where a film that grows is crowded and rough. Energies are electronic, with no zero-point energy unless they say so. The slab is Ni64, with its lowest 32 atoms held, in a cell of 0.85 nm² by 25 Å, with a dipole correction. Its k-mesh is 2×2 shifted for structures and 3×3 shifted for energies, which are extrapolated from a Gaussian smearing of 0.2 eV. Each energy had a search for lower electronic states. rev-vdW-DF2's also tested for a magnet, and the other methods have spin only where it found one. Wavenumbers are with the slab held still, so by the reduced mass the stretch of a bond to one of its atoms is too low, by up to about half where that atom is much the lighter. Reactants and products are each at their lowest found, and apart, from runs that aren't among those timed here. Atoms count as bonded within 1.22 times the sum of their covalent radii plus 0.1 Å, and hollows of different stacking aren't told apart.", "search": "The learned potential PET-MAD began 18 scans and 40 guesses with the bonds half made, and refined the lowest, which it also tried at 24 other places. Another learned potential climbed from 32 copies of the lowest tops. DFT tried 2 of the lowest paths, and a lower one may exist. Moves between sites and conformers are taken to be faster than the step. One calculator jumped between all these structures, which is the likely cause of any warning on its trajectory's energy.", "known_errors": ["Against 15 barriers of small molecules on Ru, Rh, Ir and NiAl, derived from measurements (three are those of functionals that match molecular beams, one of them RPBE), the mean absolute error was 0.41 eV (46% of the mean size) in rev-vdW-DF2, 0.50 (55%) in r²SCAN+rVV10, 0.35 (39%) in optB88-vdW and 0.16 (18%) in RPBE. On average rev-vdW-DF2 put the 7 from the gas 0.56 eV (77%) too low, the 5 splittings on the surface 0.29 eV (31%) too low and the 3 recombinations 0.28 eV (22%) too high. In rev-vdW-DF2, 29 differences between them of over 0.2 eV (0.87 on average) were 58% off, and 86% had the right sign. So rev-vdW-DF2 missed our pass mark (0.2 eV and 25%, with differences under 50% off and 85% right in sign). RPBE met it. Trends between faces are barely tested. No measured case had a halogen, a precursor or a large ligand, or was on Mo or a silicide.", "A random 162 steps were searched again on PET-MAD alone, about three times as hard and from another seed. In rev-vdW-DF2 its top was over 0.1 eV lower (about 14% of a typical barrier) in 24, and that much higher in 11. Only 10 of the lower ones were converged saddles that lead to the products, and those were at most 0.5 eV lower.", "As a test of the program alone, VASP made r²SCAN+rVV10 single points on the same structures for 1099 steps of smaller fragments without spin. Its barriers differed from our DFT code's by a mean 0.004 eV (0.6% of their mean size), and by at most 0.03."], "outcome": "On the lowest proposed path DFT couldn't converge this step's saddle, so the barrier is only an estimate, which may be too high or too low. The top is no stationary point: DFT relaxed it with its reacting coordinates held where PET-MAD's path was highest, and with springs on any other bond within the adsorbate that was about to part. ", "reaction_energy_eV": {"rev-vdW-DF2": -0.57, "r²SCAN+rVV10": -0.7, "optB88-vdW": -0.59, "RPBE": -0.54, "range": "0.16 eV, 27% of their mean size (0.13 eV without RPBE)", "signs": "agree"}, "in_rev-vdW-DF2": {"apart": {"CH3N(CH)CH2CH(CH3)O*": "C to 3 Ni; H to 1 Ni; O to 3 Ni", "O*": "O to 3 Ni", "CH3N(C)CH2CH(CH3)O*": "C to 3 Ni; O to 3 Ni", "OH*": "O to 3 Ni"}, "at_the_top": {"bonds_to_the_slab_Å": {"C1–Ni(s)": [1.85, 1.85, 1.87], "H2–Ni(s)": [1.67, 1.82], "O17–Ni(s)": [1.96, 1.97, 1.97], "O18–Ni(s)": [1.91, 1.91, 1.93]}, "own_bonds_Å": {"C1–N3": 1.34, "N3–C4": 1.46, "N3–C8": 1.46, "C8–C11": 1.54, "C11–C13": 1.52, "C11–O17": 1.44}, "bader_charge_e": -1.42, "bader_charges_e": {"C1": 0.12, "N3": -1.1, "C4": 0.34, "C8": 0.33, "C11": 0.49, "C13": 0.02, "O17": -1.04, "O18": -0.89}, "work_function_eV": {"clean": 5.33, "with_it": 3.68}, "d_band_centre_of_the_bonded_atoms_when_clean_eV": -1.46, "moment_of_the_cell_μB": {"clean": 41.45, "with_it": 39.35}, "largest_move_of_a_slab_atom_Å": 0.23, "wavenumbers_cm-1": "1152i 61 71 88 128 139 197 204 231 263 280 297 311 334 406 422 470 476 490 522 530 654 826 850 890 918 1028 1062 1085 1091 1097 1159 1181 1228 1269 1294 1315 1356 1365 1396 1422 1424 1429 1437 1465 2875 2905 2919 2934 2988 2991 3005 3013 3063", "structure_Å": "C1 0.00 0.00 1.29; H2 -2.84 -0.14 1.08; N3 0.24 -0.03 2.62; C4 -0.80 -0.39 3.58; H5 -0.78 -1.47 3.79; H6 -0.64 0.17 4.51; H7 -1.78 -0.15 3.16; C8 1.63 -0.06 3.07; H9 2.19 0.74 2.54; H10 1.65 0.15 4.15; C11 2.32 -1.40 2.77; H12 1.69 -2.23 3.16; C13 3.71 -1.46 3.38; H14 3.67 -1.40 4.47; H15 4.21 -2.39 3.09; H16 4.33 -0.62 3.00; O17 2.40 -1.57 1.35; O18 -2.72 -1.49 1.32; Ni(s) -0.12 1.38 0.06; Ni(s) 1.12 -0.80 0.06; Ni(s) -1.30 -0.79 0.21; Ni(s) -3.93 -0.81 0.01; Ni(s) -2.64 1.33 0.03; Ni(s) 2.35 -3.05 0.05; Ni(s) 3.60 -0.78 0.02; Ni(s) -2.62 -2.97 0.11"}}, "run_times": ["a search for a fragment's poses with the learned potential PET-MAD (81 atoms): 797 s on 16 vCPUs (AMD EPYC).", "a search for a step's saddles with the learned potential PET-MAD (82 atoms): 2,348 s on 16 vCPUs (AMD EPYC).", "rev-vdW-DF2 search for a saddle and its ends in our DFT code, with the learned potential PET-MAD choosing the steps, 2 runs (82 atoms): 1,472 to 16,043 s each on 16 vCPUs (AMD EPYC, Intel Xeon).", "rev-vdW-DF2 relaxation of a slab in our DFT code (64 atoms): 78 s on 16 vCPUs (AMD EPYC).", "rev-vdW-DF2 single point on a slab in our DFT code, with a search for lower electronic states, 3 runs (64 to 82 atoms): 123 to 730 s each on 16 vCPUs (AMD EPYC, Intel Xeon).", "r²SCAN+rVV10 single point on a slab in our DFT code, with a search for lower electronic states, 2 runs (64 to 82 atoms): 859 to 979 s each on 16 vCPUs (AMD EPYC, Intel Xeon).", "optB88-vdW single point on a slab in our DFT code, with a search for lower electronic states, 2 runs (64 to 82 atoms): 184 to 463 s each on 16 vCPUs (Intel Xeon).", "RPBE single point on a slab in our DFT code, with a search for lower electronic states, 2 runs (64 to 82 atoms): 187 to 216 s each on 16 vCPUs (AMD EPYC, Intel Xeon).", "searches for saddles and their ends with a learned potential, and not DFT (82 atoms): 21 s on one shared H100.", "rev-vdW-DF2 force constants of an adsorbate by finite differences in our DFT code, 3 runs (82 atoms): 875 to 2,410 s each on 16 vCPUs (AMD EPYC, Intel Xeon)."]}